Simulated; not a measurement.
{"formula": "Ge3Si13", "space_group": "P1", "property": "second-order optical susceptibility", "method": {"name": "r²SCAN perturbation theory to third order, for the electrons at low frequency with the ions held", "program": "The DFT code for the response for the crystal's structure, with our own scripts for the figures over directions", "known_error": "In our tests on CdTe, ZnGeP₂, GaAs and ZnO, whose gaps in r²SCAN are under 1.5 eV, the largest entries were 1.2, 1.2, 1.35 and 3.2 times those measured with infrared light (ZnO's by Zu et al., arXiv:2304.14532), and a smaller entry was far rougher."}, "notes": ["The response has local fields but no excitons, and keeps r²SCAN's own gap, which is about 0.8 eV on its k-mesh, though a mesh can miss the band edges.", "d is half of χ⁽²⁾, in Voigt's notation with x along a and y in the plane of a and b. Symmetry, and Kleinman's at low frequency, gives the entries that aren't listed, and all change sign in the inverted crystal.", "A powder's d is Kurtz and Perry's root mean square over orientations, which ignores phase matching. The largest d is a size, without its sign."], "values": {"powder_d_pm_per_V": 0.52, "largest_d_with_pump_and_harmonic_polarised_alike_pm_per_V": 1.08, "light_polarised_for_that_d": "at θ = 22° from z and φ = 98° from x", "d_pm_per_V": {"d33": -0.8, "d23": -0.44, "d12": 0.31, "d22": -0.23, "d16": 0.16, "d13": 0.11, "d14": -0.09, "d31": 0.04, "d11": 0.02, "d32": 0.02}, "refractive_indices_for_light_polarised": {"at θ = 76° from z and φ = 164° from x": 3.498, "at θ = 39° from z and φ = 55° from x": 3.499, "at θ = 55° from z and φ = −95° from x": 3.499}, "miller_ratio_pm_per_V": 0.0}, "structure": {"cell": {"a": 6.714, "b": 8.667, "c": 12.257, "alpha": 106.43, "beta": 90, "gamma": 104.97}, "sites": [["Ge", "1a", 0, 0, 0], ["Ge", "1a", 0.0032, 0.497, 0.2536], ["Ge", "1a", 0.1283, 0.8701, 0.1274], ["Ge", "1a", 0.1905, 0.0639, 0.3193], ["Ge", "1a", 0.3793, 0.6246, 0.8759], ["Ge", "1a", 0.8143, 0.4341, 0.9385], ["Si", "1a", 0.0653, 0.1853, 0.6891], ["Si", "1a", 0.0655, 0.6875, 0.4431], ["Si", "1a", 0.13, 0.3708, 0.8758], ["Si", "1a", 0.1901, 0.5599, 0.5647], ["Si", "1a", 0.2516, 0.7503, 0.7496], ["Si", "1a", 0.2558, 0.2512, 0.0017], ["Si", "1a", 0.3173, 0.9346, 0.4436], ["Si", "1a", 0.3197, 0.4359, 0.189], ["Si", "1a", 0.3789, 0.1247, 0.6286], ["Si", "1a", 0.4431, 0.3147, 0.3156], ["Si", "1a", 0.4449, 0.8107, 0.0662], ["Si", "1a", 0.5025, 0.9987, 0.7522], ["Si", "1a", 0.5033, 0.4998, 0.5024], ["Si", "1a", 0.5612, 0.1819, 0.9396], ["Si", "1a", 0.566, 0.6866, 0.1912], ["Si", "1a", 0.6273, 0.3732, 0.626], ["Si", "1a", 0.6268, 0.8721, 0.3786], ["Si", "1a", 0.6854, 0.0616, 0.0664], ["Si", "1a", 0.6932, 0.5614, 0.8108], ["Si", "1a", 0.7492, 0.2452, 0.2538], ["Si", "1a", 0.7527, 0.7488, 0.5031], ["Si", "1a", 0.8139, 0.937, 0.6888], ["Si", "1a", 0.8719, 0.123, 0.3798], ["Si", "1a", 0.8734, 0.6217, 0.1282], ["Si", "1a", 0.9395, 0.8102, 0.8105], ["Si", "1a", 0.9394, 0.3113, 0.5655]], "relaxed_in": "r²SCAN", "starting_structure": "a calculated one from the Open Quantum Materials Database"}, "ground_state": {"method": "r²SCAN", "program": "dft", "energy_above_hull_meV_per_atom": 5, "magnetic_order": "none"}, "notes_on_the_results": {"notes": ["Miller's ratio is the powder's d over the cube of the mean linear susceptibility. The run bounds its own numerical error at 0.01 pm/V in an entry of d, which leaves out the errors of the cutoff and the PAW data.", "The structure was relaxed with older ones.", "The remaining notes are on the crystal's structure and ground state.", "At its size, the gap in r²SCAN is typically 20 to 40% too narrow, by our tests, and can be under half the real one."]}, "run_times": {"this_property": ["r²SCAN DFPT Raman tensors and χ⁽²⁾ with their ground state (32 atoms, 24 k-points, further k-points of its own for the field's response): 41 min on 16 vCPUs (Intel Xeon)."]}}